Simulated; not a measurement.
{"formula": "BAs", "space_group": "F-43m", "property": "a dopant's or impurity's charge states, levels and formation energy", "of": {"defect": "Hf on B's site"}, "series": ["Guests on B's site in BAs (F-43m)", "Hf on B's site in different crystals"], "results": {"r²SCAN": {"method": {"name": "r²SCAN supercell at one k-point, searched from several starting structures in PBEsol, corrected for its size, and set against HSE06's band edges, with the energies of the states that are stable or nearly so from a larger supercell of 128 atoms at four k-points", "program": "VASP 6.6.1 for the supercells and the alignment of the band edges, and our DFT code for the host's permittivities, gap in HSE06 and competing phases, with our own scripts for the search, the relaxations and the size correction", "known_error": "As it's run here, against 33 measured levels of 4d and 5d metals on a site (21 in Si or Ge), this method was 0.18 eV off on average, or 14% of the gap (35% at worst), and mostly too high, where guessing mid-gap is 26% off. Any that it didn't find in the gap (5) count as at its edge. That passed our mark. As it's run here, 16 levels of single donors were 0.12 eV from measured ones on average, or 39% of their mean depth. It gave no value for 4 more, which may be the harder ones. The tests of the method as it's run here weren't blind: the calculation, and our rules for which values count, were refined after results on those cases had been seen, though nothing was fitted to them. With earlier builds and no larger supercell, a blind test missed our pass mark on 20 donors, whose depths were 0.15 eV from measured ones on average (75% of the mean depth). Formation energies were checked only for 8 interstitial 3d metals in Si, and were 0.43 eV (16%) from measured ones on average, and mostly too low.", "formation_energies": "They are VASP's, all lowered by 0.03 eV, which is our DFT code's difference from it on single points at a charge of +1, each with its own elements. That is because VASP's PAW files here are lighter."}, "values": {"host_band_gap_in_HSE06_eV": 1.83, "stable_charges": null, "transition_levels": [{"charges": "+1/0", "above_valence_band_eV": null, "below_conduction_band_eV": null}, {"charges": "0/-1", "above_valence_band_eV": null, "below_conduction_band_eV": null}], "formation_energy_with_fermi_level_at_valence_band_top_eV": {"+2": 6.07, "+1": 5.48, "0": null, "-1": 8.43, "-2": 10.67}, "formation_energy_with_fermi_level_in_mid_gap_eV": null, "growth_for_these_energies": {"favours_the_defect": "most", "chemical_potentials_from_elements_at_0_K_eV": {"Hf": -2.72, "B": -0.24}, "in_equilibrium_with": ["the phases into which the crystal would decompose, in its place", "elemental As", "solid B₆As from the Materials Project", "solid HfB₂ from the Materials Project"]}, "unpaired_electrons": {"+1": 0, "0": 1, "-1": 0}}, "bader_charges": {"method": "Bader's partition of r²SCAN's density in our DFT code, on VASP's structures and spins, in units of e. They are usually much smaller than formal charges.", "by_the_cell's_charge": {"+1": {"guest": 1.65, "atom_that_it_replaces": 0.21, "nearest_neighbours": [{"element": "B", "count": 3, "mean_charge": 0.02, "in_the_perfect_crystal": 0.21}, {"element": "As", "count": 3, "mean_charge": -0.55, "in_the_perfect_crystal": -0.21}]}, "−1": {"guest": 1.47, "atom_that_it_replaces": 0.21, "nearest_neighbours": [{"element": "B", "count": 3, "mean_charge": -0.17, "in_the_perfect_crystal": 0.21}, {"element": "As", "count": 5, "mean_charge": -0.37, "in_the_perfect_crystal": -0.21}]}}}, "second_code": {"method": "Our DFT code repeated the stable states in r²SCAN as single points on VASP's structures and spins, with its own PAW files and its own energies of the elements. It then searched each for a lower electronic state, with the spin free and the atoms held. The structures, the band edges, any change in a larger supercell and any hydrogen-like estimate are taken from the first calculation, so those aren't checked. For a localised carrier only the closed shell at its structure was repeated, since its energy is taken from that.", "search_by_charge": {"+1": "It found no state more than 0.05 eV lower.", "−1": "It found no state more than 0.05 eV lower."}}}, "HSE06": {"method": {"name": "HSE06 supercell at one k-point, with the atoms relaxed from where r²SCAN left them after a search in PBEsol, and corrected for its size, with r²SCAN's changes of energy in a larger supercell of 128 atoms at four k-points", "program": "Our DFT code, after the semilocal runs in VASP 6.6.1, with our own scripts for the search, the relaxations and the size correction", "known_error": "As it's run here, against 33 measured levels of 4d and 5d metals on a site (21 in Si or Ge), this method was 0.12 eV off on average, or 10% of the gap (32% at worst), and mostly too high, where guessing mid-gap is 26% off. Any that it didn't find in the gap (6) count as at its edge. That passed our mark. As it's run here, 19 levels of single donors were 0.10 eV from measured ones on average, or 32% of their mean depth. It gave no value for 1 more, which may be the harder ones. The tests of the method as it's run here weren't blind: the calculation, and our rules for which values count, were refined after results on those cases had been seen, though nothing was fitted to them. With an earlier build of VASP, no larger supercell and the atoms held, a blind test missed our pass mark on 20 donors, whose depths were 0.13 eV from measured ones on average (59% of the mean depth)."}, "values": {"host_band_gap_eV": 1.83, "stable_charges": [1, 0, -1], "transition_levels": [{"charges": "+1/0", "above_valence_band_eV": 1.38, "below_conduction_band_eV": 0.45}, {"charges": "0/-1", "above_valence_band_eV": 1.63, "below_conduction_band_eV": 0.2}]}, "second_code": {"method": "For a random sample, VASP repeated this study in HSE06 with its own PAW files, from the same structures of r²SCAN's, which it relaxed. It shares the host's gap, the step from the supercell's k-point to the valence-band top, the permittivity and r²SCAN's changes in a larger supercell. It tried only the spins that r²SCAN had, and made no search for a lower state.", "levels_above_valence_band": {"(+1/0)": {"dft_eV": 1.38, "VASP_eV": 1.36, "difference_as_percent_of_the_gap": -1.0}, "(0/−1)": {"dft_eV": 1.63, "VASP_eV": 1.66, "difference_as_percent_of_the_gap": 1.2}}, "formation_energy_from_the_elements_in_mid_gap": {"dft_eV": 4.03, "VASP_eV": 3.9, "difference_as_percent": -3.3}}}, "DD-RSH-CAM": {"method": {"name": "DD-RSH-CAM supercell at one k-point, with the atoms relaxed from where r²SCAN left them after a search in PBEsol, and corrected for its size, with r²SCAN's changes of energy in a larger supercell of 128 atoms at four k-points", "program": "Our DFT code, after the semilocal runs in VASP 6.6.1, with our own scripts for the search, the relaxations and the size correction", "known_error": "As it's run here, against 31 measured levels of 4d and 5d metals on a site (21 in Si or Ge), this method was 0.17 eV off on average, or 13% of the gap (32% at worst), and mostly too high, where guessing mid-gap is 25% off. Any that it didn't find in the gap (6) count as at its edge. That passed our mark. It gave no value for 2 more. As it's run here, 20 levels of single donors were 0.15 eV from measured ones on average, or 50% of their mean depth, and mostly too deep. The tests of the method as it's run here weren't blind: the calculation, and our rules for which values count, were refined after results on those cases had been seen, though nothing was fitted to them. With an earlier build of VASP, no larger supercell and the atoms held, a blind test missed our pass mark on 17 donors, whose depths were 0.19 eV from measured ones on average (79% of the mean depth)."}, "values": {"host_band_gap_eV": 1.79, "stable_charges": [1, 0, -1], "transition_levels": [{"charges": "+1/0", "above_valence_band_eV": 1.37, "below_conduction_band_eV": 0.42}, {"charges": "0/-1", "above_valence_band_eV": 1.6, "below_conduction_band_eV": 0.19}]}, "second_code": {"method": "For a random sample, VASP repeated this study in DD-RSH-CAM with its own PAW files, from the same structures of r²SCAN's, which it relaxed. It shares the host's gap, the step from the supercell's k-point to the valence-band top, the permittivity and r²SCAN's changes in a larger supercell. It tried only the spins that r²SCAN had, and made no search for a lower state.", "levels_above_valence_band": {"(+1/0)": {"dft_eV": 1.37, "VASP_eV": 1.38, "difference_as_percent_of_the_gap": 0.2}, "(0/−1)": {"dft_eV": 1.6, "VASP_eV": 1.63, "difference_as_percent_of_the_gap": 1.6}}}}}, "formation_energy_from_the_elements_in_mid_gap": {"about": "The guest comes from its element at 0 K, and any atom that it replaces returns to its own, so no compound limits their chemical potentials. The Fermi level is in the middle of HSE06's gap, and each method has its own lowest charge there. The elements have r²SCAN's structures and magnetic orders in each method, but for weak moments and moves worth under 0.05 eV, and any change that r²SCAN found in a larger supercell is added in each. Unless it's noted otherwise, the r²SCAN and rev-vdW-DF2 values are VASP's, shifted by our DFT code's difference from it on single points in r²SCAN. The HSE06 value comes from the same code and supercells as its levels, with no dispersion forces. The rev-vdW-DF2 value comes from single points in VASP on r²SCAN's structures and spins, at each charge within 0.5 eV of the lowest in r²SCAN. HSE06's and rev-vdW-DF2's formation energies haven't been checked against measurements. HSE06's value rests on elemental Hf, and a hybrid is poorly suited to a metal with partly filled d bands.", "r²SCAN": {"no_value": "It isn't settled in this method."}, "HSE06": {"program": "our DFT code", "charge": 1, "energy_eV": 4.03, "by_charge_with_fermi_level_at_valence_band_top_eV": {"+1": 3.11, "0": 4.49, "−1": 6.12}}, "rev-vdW-DF2": {"no_value": "It isn't settled in this method."}}, "explaining_quantities": {"about": "These are for the first supercell, and the charges that came out stable, except those whose energy is only an estimate. Each functional relaxes from the last one's structure, and stops once it's predicted to gain under 8 meV more (16 in r²SCAN, after its first step), so distances may be a few hundredths of an Å off its own minimum, or still the last one's. One k-point can split bonds that should be equal, by as much as 6% for a soft centre in a narrow gap, and so a splitting of that size doesn't show a real distortion. A guest's move off its site may be false too. Orbitals are Kohn–Sham ones at the supercell's one k-point, which misses the band edges, and count from that functional's own valence-band top with no correction for the cell's charge, so they aren't transition levels. The nearest atoms needn't all be bonded.", "host_band_edges_on_r²SCAN's_structure_with_the_mean_potentials_aligned": {"r²SCAN": {"valence_band_top_eV": 0.0, "conduction_band_bottom_eV": 1.37}, "HSE06": {"valence_band_top_eV": -0.3, "conduction_band_bottom_eV": 1.52}}, "host_static_permittivity_in_r²SCAN_principal_values": [9.4, 9.4, 9.4], "r²SCAN": {"moments_and_shares": "within VASP's atomic spheres", "nearest_atoms_of_the_replaced_atom_Å": {"As": [2.07, 2.07, 2.08, 2.08]}, "by_charge": {"+1": {"is_settled": false, "nearest_atoms_Å": {"As": [2.36, 2.37, 2.39, 2.9], "B": [2.63, 2.64, 2.7]}, "guest_off_its_site_Å": 1.05, "largest_move_of_a_host_atom_Å": 0.4, "the_cell's_moment_μB": 0, "highest_filled_orbital": {"eV": -0.24, "percent_on_the_guest": 13}, "lowest_empty_orbital": {"eV": 1.62, "percent_on_the_guest": 43}}, "0": {"is_settled": false, "nearest_atoms_Å": {"B": [2.36, 2.41, 2.44], "As": [2.41, 2.42, 2.42, 2.8, 2.8, 2.8]}, "guest_off_its_site_Å": 1.53, "largest_move_of_a_host_atom_Å": 0.31, "percent_of_the_trapped_carrier_on_the_guest": 42}, "-1": {"is_settled": false, "nearest_atoms_Å": {"B": [2.18, 2.25, 2.33], "As": [2.46, 2.48, 2.48, 2.6, 2.6, 2.67]}, "guest_off_its_site_Å": 1.95, "largest_move_of_a_host_atom_Å": 0.22, "the_cell's_moment_μB": 0, "highest_filled_orbital": {"eV": 0.88, "percent_on_the_guest": 29}, "lowest_empty_orbital": {"eV": 1.52, "percent_on_the_guest": 27}}}}, "HSE06": {"moments_and_shares": "Hirshfeld's and Voronoi's, in our DFT code", "nearest_atoms_of_the_replaced_atom_Å": {"As": [2.07, 2.07, 2.08, 2.08]}, "by_charge": {"+1": {"nearest_atoms_Å": {"As": [2.39, 2.39, 2.41, 2.89], "B": [2.64, 2.64, 2.7]}, "guest_off_its_site_Å": 1.06, "largest_move_of_a_host_atom_Å": 0.43, "the_cell's_moment_μB": 0, "highest_filled_orbital": {"eV": -0.25, "percent_on_the_guest": 9}, "lowest_empty_orbital": {"eV": 2.13, "percent_on_the_guest": 22}}, "0": {"nearest_atoms_Å": {"B": [2.26, 2.29, 2.31], "As": [2.44, 2.45, 2.46, 2.66, 2.68, 2.69]}, "guest_off_its_site_Å": 1.82, "largest_move_of_a_host_atom_Å": 0.22, "the_cell's_moment_μB": 1, "moment_on_the_guest_μB": 0.27, "highest_filled_orbital": {"eV": 0.94, "percent_on_the_guest": 20}, "lowest_empty_orbital": {"eV": 1.73, "percent_on_the_guest": 17}}, "-1": {"nearest_atoms_Å": {"B": [2.19, 2.26, 2.34], "As": [2.46, 2.48, 2.49, 2.59, 2.6, 2.67]}, "guest_off_its_site_Å": 1.95, "largest_move_of_a_host_atom_Å": 0.22, "the_cell's_moment_μB": 0, "highest_filled_orbital": {"eV": 0.96, "percent_on_the_guest": 16}, "lowest_empty_orbital": {"eV": 2.02}}}}, "DD-RSH-CAM": {"moments_and_shares": "Hirshfeld's and Voronoi's, in our DFT code", "nearest_atoms_of_the_replaced_atom_Å": {"As": [2.07, 2.07, 2.08, 2.08]}, "by_charge": {"+1": {"nearest_atoms_Å": {"As": [2.4, 2.4, 2.42, 2.89], "B": [2.63, 2.64, 2.7]}, "guest_off_its_site_Å": 1.06, "largest_move_of_a_host_atom_Å": 0.43, "the_cell's_moment_μB": 0, "highest_filled_orbital": {"eV": -0.24, "percent_on_the_guest": 10}, "lowest_empty_orbital": {"eV": 2.12, "percent_on_the_guest": 20}}, "0": {"nearest_atoms_Å": {"B": [2.38, 2.41, 2.44], "As": [2.42, 2.42, 2.43, 2.8, 2.81, 2.81]}, "guest_off_its_site_Å": 1.53, "the_cell's_moment_μB": 1, "moment_on_the_guest_μB": 0.32, "highest_filled_orbital": {"eV": 1.03, "percent_on_the_guest": 25}, "lowest_empty_orbital": {"eV": 1.94, "percent_on_the_guest": 18}}, "-1": {"nearest_atoms_Å": {"B": [2.19, 2.26, 2.33], "As": [2.46, 2.49, 2.49, 2.6, 2.61, 2.67]}, "guest_off_its_site_Å": 1.95, "largest_move_of_a_host_atom_Å": 0.22, "the_cell's_moment_μB": 0, "highest_filled_orbital": {"eV": 0.89, "percent_on_the_guest": 16}, "lowest_empty_orbital": {"eV": 2.02, "percent_on_the_guest": 14}}}}}, "structure": {"host": {"relaxed_in": "r²SCAN", "relaxed_by": "our DFT code", "cell": {"a": 4.784}, "sites": [["B", "4a", 0, 0, 0], ["As", "4c", 0.25, 0.25, 0.25]], "starting_structure": "a measured one from the Crystallography Open Database"}, "defect_in_r²SCAN": {"supercell_vectors_Å": [[-7.177, 0.0, 7.177], [0.0, 7.177, 7.177], [-7.177, 7.177, 0.0]], "the_16_nearest_atoms_from_the_guest_by_charge_Å": {"+1, not settled": [["As", -0.75, -2.12, 0.71], ["As", 2.13, 0.76, 0.72], ["As", -0.75, 0.75, -2.14], ["B", -1.83, -0.63, 1.79], ["B", 0.65, 1.84, 1.78], ["B", -1.84, 1.85, -0.71], ["As", 1.66, -1.65, -1.72], ["As", -0.57, 0.58, 2.96], ["As", -3.0, 0.59, 0.53], ["As", -0.58, 3.01, 0.53], ["B", 0.63, -3.06, 1.82], ["B", 3.07, -0.63, 1.82], ["B", -1.85, -3.05, -0.68], ["B", 3.06, 1.86, -0.68], ["B", -1.84, -0.62, -3.1], ["B", 0.62, 1.85, -3.1]], "0, not settled": [["B", -1.53, 1.52, -0.96], ["B", -1.56, -0.95, 1.56], ["As", 2.34, 0.4, 0.42], ["As", -0.39, -2.35, 0.42], ["As", -0.38, 0.39, -2.36], ["B", 0.97, 1.57, 1.58], ["As", -0.26, 2.77, 0.31], ["As", -2.77, 0.28, 0.3], ["As", -0.28, 0.3, 2.77], ["As", 1.97, -1.96, -1.95], ["B", -1.54, -0.91, -3.33], ["B", -1.54, -3.34, -0.88], ["B", 0.92, 1.54, -3.33], ["B", 3.35, 1.55, -0.87], ["B", 0.92, -3.35, 1.57], ["B", 3.35, -0.9, 1.57]], "-1, not settled": [["B", -1.38, 1.17, -1.22], ["B", -1.41, -1.2, 1.28], ["B", 1.24, 1.39, 1.41], ["As", 2.45, 0.09, 0.13], ["As", 0.0, -0.04, -2.48], ["As", -0.07, -2.48, 0.07], ["As", 0.04, 2.59, 0.15], ["As", 0.01, 0.09, 2.6], ["As", -2.67, 0.01, 0.04], ["As", 2.25, -2.25, -2.24], ["B", 1.13, 1.25, -3.53], ["B", -1.28, -1.15, -3.54], ["B", 3.56, 1.28, -1.09], ["B", 3.55, -1.13, 1.32], ["B", -1.29, -3.57, -1.1], ["B", 1.12, -3.56, 1.31]]}}}, "notes": {"on all the methods": ["Charges from +2 to −3 were calculated, in a supercell of 54 atoms whose images lie 10.1 Å apart. There, at one mean-value k-point, away from Γ, VASP relaxed 92 defect structures with PBEsol, and then, with r²SCAN, the best at each charge that the defect held. A relaxation stops, often at its first step in the second functional, once it is predicted to gain under 4 meV more in the first or 8 meV in the second (16 after its first step), and that gain is counted. One that runs out of steps may have up to 50 meV left. The size correction (after Kumagai and Oba) uses a static permittivity of 9.4. Of the structures in PBEsol, 48 began from random distortions, at charges of +1, 0, −1 and −2. Where PBEsol left other forms near the best there, the lowest few were relaxed in r²SCAN too. Last, four in PBEsol began from the best structure of a nearby charge. That stage, with its finds carried to nearby charges, lowered the first supercell's own state by 0.06 eV at 0, 0.28 eV at −1, 0.17 eV at −2 and 0.21 eV at −3.", "Only the nearest neighbours are listed, so longer bonds may be left out.", "Every value leaves out spin–orbit coupling, which in r²SCAN narrows the host's gap by 0.07 eV (5%). It is strong in the 5d shell of Hf, so any level or spin that involves that shell is less sure.", "The host was relaxed with its symmetry kept. On a coarser k-mesh that both codes took, VASP's gap with the supercell's PAW files differs from our DFT code's in HSE06 by +0.004 eV (+0.2%), and in DD-RSH-CAM by +0.047 eV (+2.6%). The conduction-band bottom is set by our DFT code's gap, so depths below it from VASP's cells would change by as much against VASP's own.", "DD-RSH-CAM's share of exact exchange comes from the electronic permittivity in r²SCAN, and wasn't made self-consistent.", "The search can still miss a lower structure. In 91 settled defects of a random sample, twelve further random starting structures at each charge that they held lowered the least energy at some Fermi level by over 0.1 eV in 11, in r²SCAN's first supercell. The median of those falls was 0.4 eV (17% of the gap), and the largest 1.9 eV. Counting unstable charges too, 27 of 424 states fell by over 0.1 eV. This record's values include no such further random structures.", "At a charge of 0, −1, −2 and −3, the stage with random starts replaced the search's earlier state, for a gain of under 0.5 eV. That earlier state didn't go on to any larger supercell or hybrid, where it could be the lower. ", "To scale any error here, 0.1 eV is 5.5% of this crystal's gap in HSE06. The tests and other runs of ours that the methods' notes cite mostly used earlier builds of the programs."], "on r²SCAN": ["Unless it is said below, a deep level stays put while those edges move, so its depth changes by that edge's shift.", "With r²SCAN, VASP also relaxed the states that are stable or nearly so in a larger supercell, of 128 atoms whose images lie 13.5 Å apart, and corrected them likewise. That changed their energies by −0.02 eV at +1, +0.02 eV at 0, −0.15 eV at 0 with the electron trapped and −0.06 eV at −1. In that cell they and the perfect crystal were last relaxed with four k-points in place of one, which by itself changed their energies by up to 0.12 eV, except that a state with a trapped or a widely spread carrier kept one, and takes that change from a state without it. The results include those changes, while the structures and the relaxation that follows a capture are the first cell's. Any other charge takes the change of the nearest one that was repeated without a trapped carrier. Counting from the valence-band top, the first cell alone gave (+1/0) at 1.45 eV; (0/−1) at 1.55 eV. Not all of that is settled.", "The charges' crossing (+1/−1) lies 1.48 eV above the valence-band top.", "At a charge of +1, it has 3 As at 2.36 to 2.39 Å and 3 B at 2.63 to 2.70 Å, where B had 4 As at 2.07 Å (of which 1 As is now 2.90 Å away), and lies 1.1 Å off the site. At a charge of −1, it has 3 B at 2.18 to 2.33 Å and 5 As at 2.46 to 2.60 Å, where B had 4 As at 2.07 Å (of which 1 As is now 3.89 Å away), and lies 1.9 Å off the site. At a charge of 0 the defect has the localised electron. 42% of its orbital is on one Hf, with 6% on one As nearby. The Hf's 7 bonds to As, of 2.36 to 3.11 Å, change by between −0.31 and +0.49 Å. The Hf moves 0.49 Å relative to those neighbours.", "These energies put the crystal 23 meV per atom above its competing phases of other formulas, which is within the functional's error, so it is taken as level with them, which narrows the chemical potentials' range or fixes them.", "The following capture's numbers are only for information, and aren't settled, since the energy of one of its two charges isn't. At a charge of 0 the defect can capture a hole from the valence-band top, which frees 1.35 eV. The atoms then move, by 6.5 amu^½ Å in mass-weighted distance, and give 0.36 eV to phonons, so the emission peaks at 0.99 eV. By the forces that set off that motion, the phonons' mean energy is 24 meV, and so the Huang–Rhys factor is 15. That makes the band 0.22 eV wide at half its height in the cold, and 0.33 eV at 300 K. The two states' parabolas cross 0.68 eV up, which is the classical barrier to capture without light. Any error in HSE06's gap passes into these energies.", "Where Hf has a partly filled d or f shell, its levels are less sure, since r²SCAN misplaces such a shell.", "At a charge of 0 the electron is loosely trapped. In our tests such ones came out up to 1.1 eV deeper than in HSE06, so that charge's energy and levels aren't settled. That charge may be the lowest in mid-gap, so the energy there isn't settled.", "These numbers aren't settled, and are only for information. The charges that came out stable are +1, 0 and −1. With the Fermi level at the valence-band top, the formation energy came out at 6.83 eV at a charge of 0. A localised carrier's energy is from an orbital of the distorted cell without it, and moves with its band edge from r²SCAN to HSE06. Counted from the valence-band top, the runs put the level (+1/0) at 1.35 eV and the level (0/−1) at 1.60 eV. In mid-gap the formation energy came out at 6.39 eV.", "With the Fermi level at the valence-band top, the formation energy is 13.53 eV at a charge of −3. By these runs that charge is never stable, and in a larger cell the defect may not keep it.", "At a charge of +2, where it isn't stable, the last carriers may be the band's own, which only so small a cell holds near the defect.", "The chemical potentials rest on energies at 0 K in r²SCAN, by our DFT code, of the elements, the host and any competing phases, each relaxed within its symmetry and searched for lower magnetic states in small cells. Those phases were picked from lists of known and predicted crystals by earlier calculations and learned potentials' estimates, so one may have been missed. Unmeasured cells that seem to be only the host with a little of the guest weren't counted."], "on HSE06": ["Our DFT code then relaxed the perfect cell and eight of the defect's structures in HSE06, on the same lattice. The perfect cell's atoms hardly moved. The valence-band top is the perfect cell's highest level, moved by HSE06's step from its k-point to the true top, and the gap of 1.8 eV is HSE06's by our DFT code.", "At each structure's end our DFT code searched for a lower electronic state, with the net spin free. The atoms were held in that search, so it can miss a state that is lower only once they have moved. For the states that count it found none more than 0.03 eV lower.", "With r²SCAN, VASP also relaxed the states that are stable or nearly so in a larger supercell, of 128 atoms whose images lie 13.5 Å apart, and corrected them likewise. That changed their energies by −0.02 eV at +1, −0.15 eV at 0 and −0.06 eV at −1. In that cell they and the perfect crystal were last relaxed with four k-points in place of one, which by itself changed their energies by up to 0.12 eV, except that a state with a trapped or a widely spread carrier kept one, and takes that change from a state without it. HSE06 wasn't run in that cell, and its energies at those charges are given the same changes. Any other charge takes the change of the nearest one that was repeated without a trapped carrier. Where its own electron is spread and not trapped, that state takes the change of the one without it.", "Counting from the valence-band top, the study from r²SCAN's energies, in the same gap, has (+1/0) at 1.35 eV; (0/−1) unsettled at 1.60 eV. That study's energy at a charge of 0 isn't plain r²SCAN's, whose self-interaction tends to spread a carrier. The trapped electron's energy is taken from its orbital, as calculated in the same structure without that carrier. Not all of that study's levels are settled.", "At a charge of +1, it has 4 As at 2.39 to 2.89 Å and 3 B at 2.64 to 2.70 Å, where B had 4 As at 2.07 Å, and lies 1.1 Å off the site. At a charge of 0, with one unpaired electron, it has 3 B at 2.26 to 2.31 Å and 6 As at 2.44 to 2.69 Å, where B had 4 As at 2.07 Å (of which 1 As is now 3.75 Å away), and lies 1.8 Å off the site. At a charge of −1, it has 3 B at 2.19 to 2.34 Å and 5 As at 2.46 to 2.60 Å, where B had 4 As at 2.07 Å (of which 1 As is now 3.86 Å away), and lies 1.9 Å off the site.", "The defect's own relaxation in HSE06 gained 0.03 eV at +2, 0.03 eV at +1, 0.02 eV at 0, 0.01 eV at −1, 0.03 eV at −2 and 0.06 eV at −3. With self-interaction taken out, the study in r²SCAN traps an electron 0.48 eV from the conduction-band bottom, at a charge of 0. Methods can differ by half an eV or more on such a carrier, even on one structure.", "The atoms then move, by 11.0 amu^½ Å in mass-weighted distance, and give 0.56 eV to phonons, so the emission peaks at 0.82 eV. Any error in HSE06's gap passes into these energies. So this capture's relaxation probably includes a step from one well to another, which one pair of parabolas doesn't describe, and no phonon energy, Huang–Rhys factor, barrier or width is given. This isn't the light of a transition within Hf's own d or f shells, which wasn't calculated. This hybrid's light, as it's calculated here, wasn't checked against measurement. This capture's relaxation rests on one k-point in the first supercell, and has no usable check on more. ", "Where Hf has a partly filled d or f shell, its levels are less sure, since its starting structures and spins come from semilocal functionals, and a hybrid too can misplace such a shell."], "on DD-RSH-CAM": ["Our DFT code then relaxed the perfect cell and eight of the defect's structures in DD-RSH-CAM, on the same lattice. The perfect cell's atoms hardly moved. The valence-band top is the perfect cell's highest level, moved by DD-RSH-CAM's step from its k-point to the true top, and the gap of 1.8 eV is DD-RSH-CAM's by our DFT code. DD-RSH-CAM's share of exact exchange falls from 100% at short range to 11% at long range, which is the inverse of the crystal's electronic permittivity, and is half way between at 0.3 Å.", "At each structure's end our DFT code searched for a lower electronic state, with the net spin free. The atoms were held in that search, so it can miss a state that is lower only once they have moved. For the states that count it found none more than 0.03 eV lower.", "With r²SCAN, VASP also relaxed the states that are stable or nearly so in a larger supercell, of 128 atoms whose images lie 13.5 Å apart, and corrected them likewise. That changed their energies by −0.02 eV at +1, −0.15 eV at 0 and −0.06 eV at −1. In that cell they and the perfect crystal were last relaxed with four k-points in place of one, which by itself changed their energies by up to 0.12 eV, except that a state with a trapped or a widely spread carrier kept one, and takes that change from a state without it. DD-RSH-CAM wasn't run in that cell, and its energies at those charges are given the same changes. Any other charge takes the change of the nearest one that was repeated without a trapped carrier. Where its own electron is spread and not trapped, that state takes the change of the one without it.", "Counting from the valence-band top, the study from r²SCAN's energies, in HSE06's gap of 1.8 eV, has (+1/0) at 1.35 eV; (0/−1) unsettled at 1.60 eV. That puts (+1/0) 0.48 eV below HSE06's conduction-band bottom. That study's energy at a charge of 0 isn't plain r²SCAN's, whose self-interaction tends to spread a carrier. The trapped electron's energy is taken from its orbital, as calculated in the same structure without that carrier. Not all of that study's levels are settled.", "At a charge of +1, it has 4 As at 2.40 to 2.89 Å and 3 B at 2.63 to 2.70 Å, where B had 4 As at 2.07 Å, and lies 1.1 Å off the site. At a charge of 0, with one unpaired electron and 32% of the atoms' spin on one Hf, it has 3 B at 2.38 to 2.44 Å and 6 As at 2.42 to 2.81 Å, where B had 4 As at 2.07 Å (of which 1 As is now 3.37 Å away), and lies 1.5 Å off the site. At a charge of −1, it has 3 B at 2.19 to 2.33 Å and 6 As at 2.46 to 2.67 Å, where B had 4 As at 2.07 Å (of which 1 As is now 3.86 Å away), and lies 1.9 Å off the site.", "The defect's own relaxation in DD-RSH-CAM gained 0.04 eV at +2, 0.04 eV at +1, 0.01 eV at 0, 0.01 eV at −1, 0.02 eV at −2 and 0.02 eV at −3. With self-interaction taken out, the study in r²SCAN traps an electron 0.48 eV from the conduction-band bottom, at a charge of 0. Methods can differ by half an eV or more on such a carrier, even on one structure.", "The atoms then move, by 6.4 amu^½ Å in mass-weighted distance, and give 0.40 eV to phonons, so the emission peaks at 0.97 eV. By the forces that set off that motion, the phonons' mean energy is 23 meV, and so the Huang–Rhys factor is 18. That makes the band 0.23 eV wide at half its height in the cold, and 0.35 eV at 300 K. The two states' parabolas cross 0.58 eV up, which is the classical barrier to capture without light. Any error in DD-RSH-CAM's gap passes into these energies. Stiff modes rule the phonons' mean energy, so the Huang–Rhys factor is a lower bound. This isn't the light of a transition within Hf's own d or f shells, which wasn't calculated. This hybrid's light, as it's calculated here, wasn't checked against measurement. This capture's relaxation rests on one k-point in the first supercell, and has no usable check on more. ", "Where Hf has a partly filled d or f shell, its levels are less sure, since its starting structures and spins come from semilocal functionals, and a hybrid too can misplace such a shell.", "The charge 0 is stable by only 0.11 eV, which is within this method's error, so it may not be stable at all."]}, "run_times": ["HSE06 single point, with a search for lower states, in our DFT code, 2 runs (54 atoms): 76 to 89 s each on 8 vCPUs (AMD EPYC, Intel Xeon).", "HSE06 relaxation, with a search for lower states, in our DFT code, 10 runs (54 atoms): 43 to 529 s each on 8 vCPUs (AMD EPYC, Intel Xeon).", "HSE06 band edges of the host in our DFT code (2 atoms): 4 s on 16 vCPUs (AMD EPYC).", "DD-RSH-CAM single point, with a search for lower states, in our DFT code, 2 runs (54 atoms): 85 to 95 s each on 8 vCPUs (AMD EPYC, Intel Xeon).", "DD-RSH-CAM relaxation, with a search for lower states, in our DFT code, 9 runs (54 atoms): 68 to 453 s each on 8 vCPUs (AMD EPYC, Intel Xeon).", "DD-RSH-CAM band edges of the host in our DFT code (2 atoms): 4 s on 16 vCPUs (AMD EPYC).", "HSE06 single point of a reference in our DFT code, 2 runs (2 to 12 atoms): 18 to 21 s each on 8 vCPUs (AMD EPYC).", "r²SCAN single point, with a search for lower states, in our DFT code, 4 runs (54 atoms): 41 to 150 s each on 8 vCPUs (Intel Xeon).", "r²SCAN single point of a reference in our DFT code, 2 runs (2 to 12 atoms): 3 to 5 s each on 8 vCPUs (AMD EPYC)."]}